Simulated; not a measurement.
{"formula": "Ba2PdPt4Ge3", "space_group": "P-4m2", "property": "Bader charges", "method": {"name": "r²SCAN, with Bader's analysis of the density", "program": "our DFT code", "known_error": "In our tests on over 100 crystals, our DFT code's and VASP's mean charges of an element differed by 0.01 e in the median, and by about 0.3 e at most, in perchlorates, where our DFT code's match a calculation with all the electrons."}, "notes": ["Sites are numbered by element in the order of the structure's list, and are given only where an element's atoms differ by 0.05 e or more.", "A Bader charge is not an oxidation state: in a salt it's usually smaller, and in an alloy it also counts how the atoms share the space.", "Our own script averages the atoms' charges, and gives any maximum of the density on a bond between two like atoms of a non-metal or metalloid to those atoms.", "Electrons between the atoms, as in an electride, count as an atom's unless the density has a maximum there.", "The values leave out spin–orbit coupling."], "structure": {"cell": {"a": 4.493, "c": 10.341}, "sites": [["Ba", "2g", 0, 0.5, 0.243], ["Pd", "1a", 0, 0, 0], ["Pt", "1c", 0.5, 0.5, 0.5], ["Pt", "1d", 0, 0, 0.5], ["Pt", "2g", 0, 0.5, 0.8604], ["Ge", "1b", 0.5, 0.5, 0], ["Ge", "2g", 0, 0.5, 0.618]], "relaxed_in": "r²SCAN", "starting_structure": "a calculated one from the Alexandria database"}, "values": {"mean_charges_e": {"Ba": 1.31, "Pd": -0.2, "Pt": -0.85, "Ge": 0.33}, "charges_of_unlike_sites_e": {"Pt1": -0.81, "Pt2": -0.79, "Pt3": -0.91, "Ge1": 0.2, "Ge2": 0.39}, "mean_basin_volumes_Å3": {"Ba": 23.3, "Pd": 18.7, "Pt": 23.5, "Ge": 16.5}}, "ground_state": {"method": "r²SCAN", "program": "our DFT code", "energy_above_hull_meV_per_atom": 91, "magnetic_order": "none"}, "run_times": {"this_property": ["Our DFT code, r²SCAN single point with Bader charges (10 atoms, 432 k-points): 47 s on 4 vCPUs (AMD EPYC)."]}}